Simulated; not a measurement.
{"formula": "MoMnP", "space_group": "Pnma", "property": "magnetic ordering temperature, exchange couplings and magnons", "method": {"name": "r²SCAN linear response, with a classical Monte Carlo", "program": "The DFT code and UppASD 6.0.2"}, "notes": ["The spins are turned slightly, with all the electrons free to relax, and the energy is mapped on E = −Σ J e·e over pairs of unit vectors, so a positive J favours parallel spins.", "The Curie–Weiss temperature is much rougher than an ordering temperature, and can have the wrong sign where couplings compete.", "A coupling's neighbours are the number of such pairs that an atom of its first site has, on average.", "The remaining notes are on the crystal's structure and ground state.", "r²SCAN can give a metal moments that are too large, or that the real one lacks, and can choose the wrong order."], "caution": "Some of these results are doubtful; see the notes after them.", "values": {"neel_temperature_K": 391, "mean_field_temperature_K": 525, "curie_weiss_temperature_K": -133, "model_keeps_the_order": true, "magnon_bandwidth_meV": 222, "fastest_magnon_speed_km_per_s": 52, "mean_spins_with_what_they_induce_μB": {"Mn": 2.14}, "chief_couplings": [{"pair": "Mn–Mn", "distance_Å": 2.58, "neighbours": 2, "spins": "parallel", "J_meV": 19.4}, {"pair": "Mn–Mn", "distance_Å": 3.7, "neighbours": 2, "spins": "parallel", "J_meV": 1.5}, {"pair": "Mn–Mn", "distance_Å": 4.02, "neighbours": 2, "spins": "opposed", "J_meV": -18.4}, {"pair": "Mn–Mn", "distance_Å": 4.19, "neighbours": 4, "spins": "opposed", "J_meV": 5.9}, {"pair": "Mn–Mn", "distance_Å": 4.68, "neighbours": 2, "spins": "parallel", "J_meV": 8.6}, {"pair": "Mn–Mn", "distance_Å": 5.19, "neighbours": 2, "spins": "opposed", "J_meV": -17.0}, {"pair": "Mn–Mn", "distance_Å": 5.46, "neighbours": 4, "spins": "opposed", "J_meV": -13.4}, {"pair": "Mn–Mn", "distance_Å": 6.92, "neighbours": 4, "spins": "parallel", "J_meV": -5.5}]}, "structure": {"cell": {"a": 5.844, "b": 3.699, "c": 7.053}, "sites": [["Mo", "4c", 0.0412, 0.25, 0.1687], ["Mn", "4c", 0.1385, 0.25, 0.5544], ["P", "4c", 0.2524, 0.25, 0.8664]], "relaxed_in": "r²SCAN", "starting_structure": "a calculated one, made by putting other elements into a structure from the Materials Project or the Crystallography Open Database and relaxing it with the learned potential PET-OMat"}, "ground_state": {"method": "r²SCAN", "program": "dft", "energy_above_hull_meV_per_atom": 9, "magnetic_order": "antiferromagnetic"}, "notes_on_the_results": {"notes": ["In this calculation it is a metal. The moment on Mo (0.47 μB) counts as induced, and not as a spin. Induced moments are by Hirshfeld's partitioning.", "All of one atom's couplings add up to: Mn +136 meV. In such a sum each counts as positive where it favours this order. The model fades them out between 12 and 24 Å, and each sum is of the faded ones, though the chief couplings are given whole. In the model, parallel spins lie 85 meV per spin above this order, with the structure held.", "This order isn't quite stable in the model, but cooling it in UppASD finds nothing that is lower by a thousandth of its energy.", "In one direction its order has next to no stiffness, since its layers or chains are hardly coupled or since couplings cancel, and a lone layer or chain of such spins never quite orders. So the Monte Carlo's figure is only an estimate: the temperature at which the order spreads across the finite sample that was simulated, or across one of its layers. Whether and where the real crystal orders would depend on its anisotropy and on quantum fluctuations, which are left out. Couplings that oppose this order cancel 48% of those that favour it. The Monte Carlo's figure is sensitive to errors in that share.", "The magnons are from linear spin-wave theory without anisotropy. The long waves' speed in the slowest direction couldn't be settled. The higher magnons would be broadened by the electrons' spin flips.", "The response is on a k-mesh of 686 points, with a smearing of 0.1 eV.", "A metal's distant couplings converge slowly. In our test on 142 metals of up to 16 atoms, by the force theorem, a k-mesh 1.5 times as fine, with the couplings faded out by 36 Å, changed the mean-field temperature by a median 1%. It changed those stiffnesses and magnon speeds that we would give as values by a median 3%, and one in ten by over 14%, and it reversed the order's stability against small turns in 9 of the metals."]}, "run_times": {"this_property": ["r²SCAN single point (12 atoms, 108 k-points, spin-polarised, light settings): 14 s on 4 vCPUs (AMD EPYC).", "r²SCAN single point with exchange couplings (12 atoms, 686 k-points, spin-polarised): 24 min on 16 vCPUs (Intel Xeon).", "UppASD, classical Heisenberg Monte Carlo temperature scan with the model's ground state and spin waves (4 spins and 3,040 couplings per cell, supercells of some thousands of spins): 14 min on 4 vCPUs (AMD EPYC).", "Together these used 7.4 vCPU-hours."]}}